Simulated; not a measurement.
{"property": "binding of a point defect to a dislocation", "host": "SiC", "host_structure": "zinc-blende", "dislocation": "30° Shockley partial", "burgers_vector": "1/6⟨112⟩, 1.78 Å long", "line": "⟨110⟩", "glide_plane": "{111}", "core": "C core", "form": "glide set, with its core atoms paired along the line", "defect": "interstitial Li", "series": ["Interstitials at the 30° Shockley partial (C core) in 3C-SiC, by defect", "Interstitial Li at the dislocations of 3C-SiC, by dislocation"], "definition": "The defect's energy in the perfect crystal less that at its best place found at the core, each over the same cell without it, so that a positive value means attraction. The defect is defined by the atoms added and removed, and may take any shape. The main value has the Fermi level at the middle of each method's own gap, and on each side the charge that HSE06 makes stable there, among those found. The cores' own bands keep their filling.", "cell": "A periodic cell of 576 atoms, 12.3 Å long along the line, has two straight dislocations of opposite sign, joined by a ribbon of intrinsic stacking fault. Each lies 15 Å from the nearest other, and the cell was strained to cancel its mean stress, except along the line. The two cores are chemically unlike. One dislocation takes the defect.", "method": "Plane-wave PAW DFT in our DFT code, at 0 K, with no vibrations or spin–orbit coupling. Every run has a cutoff of 330 eV (the middle of its fade, and below the program's default for many elements) and Gaussian smearing of 0.01 eV. r²SCAN relaxed the structures, at its own lattice. The values in HSE06 and a dielectric-dependent r²SCAN hybrid (15.3% exact exchange, which is 1/ε∞ in r²SCAN) are single points on those. Each supercell's energy follows our DFT code's search for lower electronic states, magnetic ones included. The reference is a perfect supercell of 576 atoms with the same length along the line. Forces are under 0.02 eV/Å, at the k-point (¼, ¼, ¼). Charged cells have Kumagai and Oba's correction, with r²SCAN's static permittivity (a mean of 9.8), and the two cells are aligned by the potential at the atoms farthest from the cores. A charge counts only where our own test finds its carriers bound to the defect, and not spread through the cell or along a core. A carrier that only a hybrid's own relaxation would trap is missed.", "search": "At the core the learned potential PET-MAD made 96 relaxations, from unlike hollows and other places and from random leaps. At each charge of the main search another learned potential relaxed 76 starts. In 184 more in all, the interstitial had changed places with a near atom. DFT relaxed 19 structures: the lowest of those, and at other charges its own lowest and some with a bond opened. The perfect crystal was searched likewise, with 2 in DFT.", "known_errors": "This kind of calculation missed its small check against measurements. In Si, r²SCAN binds neutral O 44% and neutral B 90% more strongly than measured, and neutral Au 53% more weakly, though measurements average over sites. A weaker check of sites, mostly against images of nitride alloys, passed with 9 of 10: in eight cases in GaN, AlN and diamond (four from one experiment) r²SCAN puts the solute on the observed side of the core, as its size alone would, and in GaN it picks the dislocation that gathers more Al, but not the one that gathers more Mg. Binding energies in other hosts, and the charge levels, are unchecked. In 15 repeats, a cell with 1.8 times the atoms changed r²SCAN's binding by 0.025 eV (3%) on average, and by up to 0.08 eV (20%) for a charged dopant in GaAs. In 5, a longer line changed it by 0.016 eV (1%) on average. In 29 random cases, two searches from different seeds, one twice as wide and neither with exchanges of atoms, gave main values within 0.05 eV in 25. For a vacancy and an interstitial in SiC they differed by 0.6 and 0.7 eV (19 and 66%). In 6 cases the energy at some charge differed by over 0.1 eV, so the other charges and the levels are less sure. On 67 bindings in 14 semiconductors, r²SCAN in VASP differed by 0.024 eV (2%) on average, and at most by 0.18 eV (43%), for Cu in InP. That leaves out five in which VASP ended in another spin state, and those in which it gave no value. In 58 tests of r²SCAN, PBEsol and RPBE on small cells, these settings gave forces within 0.5% of those at 600 eV with the default cores.", "charge": {"at_the_core": 1, "in_the_perfect_crystal": 1}, "binding_energy_eV": {"r²SCAN": 0.51, "HSE06": 0.46, "dielectric-dependent r²SCAN hybrid": 0.47}, "agreement": "All find attraction. They span 0.05 eV, or 10% of their mean size.", "by_charge": {"+3": {"r²SCAN at the core": "changes the other dislocation's bonds, probably by passing carriers to it", "r²SCAN in the perfect crystal": "not calculated"}, "+1": {"r²SCAN at the core": "5 C + 5 Si at 2.15–2.58 Å, 0.0 μB", "r²SCAN in the perfect crystal": "4 C + 6 Si at 1.89–2.27 Å, 0.0 μB", "binding_eV": {"r²SCAN": 0.51, "HSE06": 0.46}}, "0": {"r²SCAN at the core": "5 C + 4 Si at 1.97–2.40 Å, 1.0 μB", "r²SCAN in the perfect crystal": "leaves electrons in a band"}, "−1": {"r²SCAN at the core": "4 C + 3 Si at 1.86–2.32 Å, 0.0 μB", "r²SCAN in the perfect crystal": "not calculated"}, "−3": {"r²SCAN at the core": "leaves electrons in a band", "r²SCAN in the perfect crystal": "not calculated"}}, "charge_levels": {"about": "Transitions between the charges that count, in eV above the perfect crystal's valence edge, so with no shallow, hydrogen-like ones. HSE06 has only the charges that r²SCAN makes stable in or near its gap, at the core or in the crystal. The core's are given only within the window in which the clean core stays neutral, as judged by the clean array's bands and by opening a bond to trap two carriers.", "r²SCAN": {"crystal's_gap": 1.72, "in_the_perfect_crystal": "none found", "window": [0.49, 1.72], "at_the_core": {"+1/0": 1.07, "0/−1": 1.14}, "binding_eV_with_the_Fermi_level_at_the_window's_ends": [0.51, 1.74]}, "HSE06": {"crystal's_gap": 2.23, "in_the_perfect_crystal": "none found", "window": [0.53, 2.23], "at_the_core": {"+1/−1": 1.6}, "binding_eV_with_the_Fermi_level_at_the_window's_ends": [0.46, 1.72]}}, "by_place": {"about": "r²SCAN's binding at each unlike place that it relaxed, with the charge +1 there and in the perfect crystal.", "columns": ["x from the core's middle (Å)", "y", "the clean site's volume (% over the crystal's)", "nearest atoms", "binding (eV)"], "rows": [[0.0, -0.7, 1.6, "5 C + 5 Si at 2.15–2.58 Å", 0.51], [-0.5, 1.1, 5.8, "5 C + 5 Si at 2.05–2.56 Å", 0.48], [-0.5, 1.3, 4.4, "5 C + 3 Si at 1.93–2.38 Å", 0.39]]}, "structures_in_r²SCAN": {"about": "Of the main states. Atoms are given in Å from the guest, with z along the line, and at the core y normal to {111}. The crystal's nearest neighbours are 1.89 Å apart. An interstitial's clean site is the six nearest atoms of the clean cell. A Löwdin charge depends on its basis, and suits only a comparison of the two places.", "clean_core": {"period_ang": 6.16, "in_6.16_ang_of_line": {"rings_of_3_4_5_or_7_atoms": {"5": 3}, "atoms_without_their_four_usual_neighbours": {"C bonded to 1 C and 3 Si": 2}}, "shortest_and_longest_bonds_ang": {"Si–C": [1.81, 1.98], "C–C": [1.74, 1.74]}, "least_and_greatest_bond_angle_deg": [89, 128]}, "at_the_core": {"ang_from_the_core's_middle": 0.7, "side": "the extra half-plane's (compressed)", "clean_site's_Voronoi_volume_percent_over_the_crystal's": 1.6, "electron's_potential_energy_at_the_clean_site_over_the_far_atoms'_eV": -0.31, "nearest_atoms": "5 C + 5 Si at 2.15–2.58 Å", "host_atoms_that_moved_over_0.3_bonds": 0, "Lowdin_charge_e": 0.8, "moment_added_to_the_cell_muB": 0.0, "charge_correction_eV": 0.1, "atoms": ["Li 0.00 0.00 0.00", "C -0.16 0.14 -2.14", "C 0.64 -2.15 0.04", "C -0.17 0.16 2.25", "C 2.24 0.32 -0.17", "Si 1.49 0.97 1.49", "Si -0.19 -1.72 -1.63", "Si -1.79 0.96 -1.34", "Si -0.20 -1.70 1.74", "Si 1.49 0.94 -1.87", "C -2.55 0.29 0.29", "Si -1.80 0.95 1.97", "Si 2.42 -1.57 -0.09", "Si -2.76 -1.61 0.21", "C 1.24 2.79 1.02", "C -1.95 -2.26 -1.39", "C -1.54 2.81 -0.91"]}, "in_the_perfect_crystal": {"nearest_atoms": "4 C + 6 Si at 1.89–2.27 Å", "host_atoms_that_moved_over_0.3_bonds": 0, "Lowdin_charge_e": 0.78, "moment_added_to_the_cell_muB": 0.0, "charge_correction_eV": 0.1, "atoms": ["Li 0.00 0.00 0.00", "C -0.89 0.63 1.54", "C -0.89 0.63 -1.54", "C 0.00 -1.89 0.00", "C 1.78 0.63 0.00", "Si 0.92 1.31 1.60", "Si -0.93 -1.31 -1.60", "Si -0.93 -1.31 1.60", "Si 0.92 1.31 -1.60", "Si 1.85 -1.31 0.00", "Si -1.85 1.31 0.00"]}}, "run_times": ["r²SCAN relaxation of the host alone in the dipole's cell, with a search for lower electronic states, in our DFT code (576 atoms): 290 s on 16 vCPUs (AMD EPYC).", "a search of a defect's sites and shapes, with the learned potential PET-MAD, 2 runs (576 atoms): 338 to 613 s each on 16 vCPUs (AMD EPYC).", "r²SCAN relaxation of the defect in the dipole's cell, with a search for lower electronic states, in our DFT code, 19 runs (577 atoms): 18 to 32 s each on one H100.", "relaxations with a learned potential, and not DFT, 13 runs (577 atoms): 7 to 26 s each on one shared H100.", "r²SCAN relaxation of the host after the guest has left, in the dipole's cell, with a search for lower electronic states, in our DFT code, 2 runs (576 atoms): 20 to 22 s each on one H100.", "HSE06 single point of the defect in the dipole's cell, with a search for lower electronic states, in our DFT code, 3 runs (577 atoms): 30 to 32 s each on one H100.", "HSE06 single point of the host alone in the dipole's cell, with a search for lower electronic states, in our DFT code (576 atoms): 27 s on one H200.", "r²SCAN relaxation of carriers that the clean core traps, in the dipole's cell, with a search for lower electronic states, in our DFT code, 2 runs (576 atoms): 24 to 25 s each on one H100.", "HSE06 single point of carriers that the clean core traps, in the dipole's cell, with a search for lower electronic states, in our DFT code (576 atoms): 36 s on one H100.", "dielectric-dependent r²SCAN hybrid single point of the defect in the dipole's cell, with a search for lower electronic states, in our DFT code (577 atoms): 40 s on one H100.", "dielectric-dependent r²SCAN hybrid single point of the host alone in the dipole's cell, with a search for lower electronic states, in our DFT code (576 atoms): 38 s on one H200.", "r²SCAN relaxation of the host alone in the perfect supercell, with a search for lower electronic states, in our DFT code (576 atoms): 245 s on 16 vCPUs (AMD EPYC).", "r²SCAN relaxation of the defect in the perfect supercell, with a search for lower electronic states, in our DFT code, 2 runs (577 atoms): 19 to 36 s each on one H100.", "HSE06 single point of the defect in the perfect supercell, with a search for lower electronic states, in our DFT code (577 atoms): 34 s on one H100.", "HSE06 single point of the host alone in the perfect supercell, with a search for lower electronic states, in our DFT code (576 atoms): 29 s on one H200.", "dielectric-dependent r²SCAN hybrid single point of the defect in the perfect supercell, with a search for lower electronic states, in our DFT code (577 atoms): 42 s on one H100.", "dielectric-dependent r²SCAN hybrid single point of the host alone in the perfect supercell, with a search for lower electronic states, in our DFT code (576 atoms): 36 s on one H200."]}